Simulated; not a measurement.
{"formula": "CsSn", "space_group": "I4_1/acd", "property": "Bader charges", "method": {"name": "r²SCAN, with Bader's analysis of the density", "program": "our DFT code", "known_error": "In our tests on over 100 crystals, our DFT code's and VASP's mean charges of an element differed by 0.01 e in the median, and by about 0.3 e at most, in perchlorates, where our DFT code's match a calculation with all the electrons."}, "notes": ["A Bader charge is not an oxidation state: in a salt it's usually smaller, and in an alloy it also counts how the atoms share the space.", "Our own script averages the atoms' charges, and gives any maximum of the density on a bond between two like atoms of a non-metal or metalloid to those atoms.", "The values leave out spin–orbit coupling."], "values": {"mean_charges_e": {"Cs": 0.69, "Sn": -0.69}, "mean_basin_volumes_Å3": {"Cs": 43.9, "Sn": 49.7}}, "structure": {"origin_choice": 2, "cell": {"a": 12.257, "c": 20.059}, "sites": [["Cs", "16e", 0.1425, 0, 0.25], ["Cs", "16f", 0.1197, 0.3697, 0.125], ["Sn", "32g", 0.0623, 0.1466, 0.427]], "relaxed_in": "r²SCAN", "starting_structure": "a measured one from the Crystallography Open Database"}, "ground_state": {"method": "r²SCAN", "program": "our DFT code", "energy_above_hull_meV_per_atom": 0, "magnetic_order": "none"}, "notes_on_the_results": {"notes": ["The remaining notes are on the crystal's structure and ground state.", "At its size, the gap in r²SCAN is typically 20 to 40% too narrow, by our tests, and can be under half the real one."]}, "run_times": {"this_property": ["Our DFT code, r²SCAN single point with Bader charges (32 atoms, 3×3×3 k-mesh): 47 s on 16 vCPUs (Intel Xeon)."]}}